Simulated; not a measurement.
{"formula": "In2Te5", "space_group": "C2/c", "property": "spin–orbit splittings at the band edges", "method": {"name": "r²SCAN with spin–orbit coupling", "program": "dft", "known_error": "In our tests on 11 semiconductors with no atom heavier than tellurium, r²SCAN's split-off energies were typically 5% under the measured ones (in Carrier and Wei, arXiv:cond-mat/0403409), while its gaps are usually too narrow, and its spin splittings have had only one test against measurement (Sakano et al., arXiv:1205.3005)."}, "notes": ["The bands, and so the gap, were made self-consistent with spin–orbit coupling, with no atom moved.", "The crystal has an inversion, which with time reversal keeps every level twofold, so no band's spins are split.", "Coordinates of k are in the reciprocal axes of the conventional cell.", "The remaining notes are on the crystal's structure and ground state.", "Without spin–orbit coupling, a narrow gap in r²SCAN+rVV10 of a compound of Sb, Te, Hg or Tl can be too wide as well as too narrow."], "values": {"r²SCAN_gap_without_the_coupling_eV": 1.03, "r²SCAN_gap_with_the_coupling_eV": 0.98, "valence_top_at": "zone-boundary point k = (1, 0, 0)", "conduction_bottom_at": "Γ", "valence_spin_splitting_meV": 0, "valence_spin_splitting_coefficient_α_eV_Å": 0, "conduction_spin_splitting_meV": 0, "conduction_spin_splitting_coefficient_α_eV_Å": 0}, "structure": {"cell": {"a": 16.639, "b": 4.333, "c": 41.329, "beta": 100}, "sites": [["In", "8f", 0.0068, 0.0285, 0.4441], ["In", "8f", 0.1357, 0.4711, 0.6112], ["In", "8f", 0.2028, 0.4279, 0.7789], ["Te", "4e", 0, 0.0924, 0.25], ["Te", "8f", 0.038, 0.0277, 0.1264], ["Te", "8f", 0.0572, 0.4605, 0.8012], ["Te", "8f", 0.0907, 0.4727, 0.5405], ["Te", "8f", 0.1708, 0.0057, 0.4691], ["Te", "8f", 0.1854, 0.4306, 0.7081], ["Te", "8f", 0.1856, 0.458, 0.9187], ["Te", "8f", 0.1984, 0.006, 0.3679]], "relaxed_in": "r²SCAN+rVV10", "starting_structure": "a measured one from the Crystallography Open Database"}, "ground_state": {"method": "r²SCAN+rVV10", "program": "dft", "energy_above_hull_meV_per_atom": 0, "magnetic_order": "none"}, "notes_on_the_results": {"notes": ["Without the coupling, neither edge is a threefold level that lies clear of the other bands, so no split-off energy is given."]}, "run_times": {"this_property": ["r²SCAN single point, 2 runs (42 atoms): 67 s (20 k-points) and 83 s (40 k-points) on 4 vCPUs.", "r²SCAN single point with band energies, 3 runs (42 atoms, 20 k-points): from 4 s (bands at 33 k-points) to 4 s (bands at 47 k-points) on one H100 GPU, summing to 13 s.", "r²SCAN single point with band energies (42 atoms, 20 k-points, bands at 10 k-points): 1.9 min on 4 vCPUs (Intel Xeon 6975P-C).", "r²SCAN+SOC single point with band energies (42 atoms, 20 k-points, with a search for the band edges over many further k-points): 2.4 min on 16 vCPUs (AMD EPYC).", "Together these used 56 vCPU-minutes and 13 s of an H100."]}}